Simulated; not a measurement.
{"formula": "Hf2(PO4)2(SO4)", "space_group": "Cc", "property": "infrared spectrum", "method": {"name": "r²SCAN, from the harmonic vibrations at Γ and the Born charges", "program": "dft", "known_error": "In our tests of r²SCAN on 200 measured infrared and Raman lines of 41 crystals, half of the frequencies were within 1.6% and nine in ten within 7%, soft ones worst, but no intensity was compared with a measurement."}, "notes": ["By symmetry, the optical modes are 49A′ + 50A″, seen in both Raman and infrared spectra.", "Only a few kinds of bond are examined in naming a mode's motion, so it may also stretch others.", "The lines are at their harmonic, transverse frequencies. Stability away from Γ wasn't calculated. Intensities are areas, averaged over directions and for a mole of the formula as it's written. A relative one has the largest as 100. Brackets give the direction of the field that is absorbed. Only the main shares of the kinetic energy are given.", "The values leave out spin–orbit coupling.", "The remaining notes are on the crystal's structure and ground state.", "The gap in r²SCAN is typically 20 to 30% too narrow, by our tests."], "caution": "Some of these results are doubtful; see the notes after them.", "values": {"infrared_active_lines": 99, "strongest_line_cm-1": 1025, "its_intensity_km_per_mol": 2616, "total_intensity_km_per_mol": 19491, "highest_polar_longitudinal_frequency_cm-1": 1278, "lines": [{"frequency_cm-1": 40, "symmetry": "A″ (∥ b)", "relative_intensity": 0, "raman_active": true, "kinetic_energy": "O 96%"}, {"frequency_cm-1": 42, "symmetry": "A′ (⊥ b)", "relative_intensity": 0, "raman_active": true, "kinetic_energy": "O 82%, Hf 15%"}, {"frequency_cm-1": 49, "symmetry": "A″ (∥ b)", "relative_intensity": 0, "raman_active": true, "kinetic_energy": "O 83%, Hf 15%"}, {"frequency_cm-1": 89, "symmetry": "A′ (⊥ b)", "relative_intensity": 0, "raman_active": true, "kinetic_energy": "Hf 51%, O 45%"}, {"frequency_cm-1": 90, "symmetry": "A″ (∥ b)", "relative_intensity": 0, "raman_active": true, "kinetic_energy": "O 86%"}, {"frequency_cm-1": 97, "symmetry": "A′ (⊥ b)", "relative_intensity": 0, "raman_active": true, "kinetic_energy": "O 62%, Hf 33%"}, {"frequency_cm-1": 103, "symmetry": "A′ (⊥ b)", "relative_intensity": 0, "raman_active": true, "kinetic_energy": "O 46%, Hf 45%"}, {"frequency_cm-1": 105, "symmetry": "A″ (∥ b)", "relative_intensity": 0, "raman_active": true, "kinetic_energy": "Hf 49%, O 40%"}, {"frequency_cm-1": 110, "symmetry": "A′ (⊥ b)", "relative_intensity": 0, "raman_active": true, "kinetic_energy": "O 61%, Hf 31%"}, {"frequency_cm-1": 112, "symmetry": "A″ (∥ b)", "relative_intensity": 0, "raman_active": true, "kinetic_energy": "O 59%, Hf 32%"}, {"frequency_cm-1": 114, "symmetry": "A″ (∥ b)", "relative_intensity": 0, "raman_active": true, "kinetic_energy": "Hf 52%, O 32%"}, {"frequency_cm-1": 127, "symmetry": "A′ (⊥ b)", "relative_intensity": 0, "raman_active": true, "kinetic_energy": "O 62%, S 23%", "motion": "shifts SO₄ groups"}, {"frequency_cm-1": 128, "symmetry": "A″ (∥ b)", "relative_intensity": 0, "raman_active": true, "kinetic_energy": "O 47%, Hf 34%"}, {"frequency_cm-1": 131, "symmetry": "A′ (⊥ b)", "relative_intensity": 0, "raman_active": true, "kinetic_energy": "O 55%, Hf 32%"}, {"frequency_cm-1": 134, "symmetry": "A′ (⊥ b)", "relative_intensity": 0, "raman_active": true, "kinetic_energy": "O 75%, Hf 16%"}, {"frequency_cm-1": 135, "symmetry": "A″ (∥ b)", "relative_intensity": 0, "raman_active": true, "kinetic_energy": "Hf 54%, O 33%"}, {"frequency_cm-1": 135, "symmetry": "A′ (⊥ b)", "relative_intensity": 0, "raman_active": true, "kinetic_energy": "O 67%, Hf 25%"}, {"frequency_cm-1": 142, "symmetry": "A″ (∥ b)", "relative_intensity": 0, "raman_active": true, "kinetic_energy": "O 62%, Hf 30%"}, {"frequency_cm-1": 148, "symmetry": "A′ (⊥ b)", "relative_intensity": 2, "raman_active": true, "kinetic_energy": "O 66%, P 23%", "motion": "shifts PO₄ groups"}, {"frequency_cm-1": 167, "symmetry": "A′ (⊥ b)", "relative_intensity": 0, "raman_active": true, "kinetic_energy": "O 80%"}, {"frequency_cm-1": 168, "symmetry": "A″ (∥ b)", "relative_intensity": 0, "raman_active": true, "kinetic_energy": "O 72%, Hf 16%"}, {"frequency_cm-1": 177, "symmetry": "A″ (∥ b)", "relative_intensity": 0, "raman_active": true, "kinetic_energy": "O 66%, Hf 28%"}, {"frequency_cm-1": 182, "symmetry": "A″ (∥ b)", "relative_intensity": 0, "raman_active": true, "kinetic_energy": "O 89%"}, {"frequency_cm-1": 188, "symmetry": "A′ (⊥ b)", "relative_intensity": 5, "raman_active": true, "kinetic_energy": "O 82%"}, {"frequency_cm-1": 199, "symmetry": "A″ (∥ b)", "relative_intensity": 1, "raman_active": true, "kinetic_energy": "O 73%, Hf 19%"}, {"frequency_cm-1": 209, "symmetry": "A″ (∥ b)", "relative_intensity": 4, "raman_active": true, "kinetic_energy": "O 55%, Hf 38%"}, {"frequency_cm-1": 209, "symmetry": "A′ (⊥ b)", "relative_intensity": 5, "raman_active": true, "kinetic_energy": "O 66%, Hf 27%"}, {"frequency_cm-1": 210, "symmetry": "A′ (⊥ b)", "relative_intensity": 11, "raman_active": true, "kinetic_energy": "O 76%, Hf 19%"}, {"frequency_cm-1": 213, "symmetry": "A″ (∥ b)", "relative_intensity": 2, "raman_active": true, "kinetic_energy": "O 52%, Hf 46%"}, {"frequency_cm-1": 217, "symmetry": "A′ (⊥ b)", "relative_intensity": 1, "raman_active": true, "kinetic_energy": "O 55%, Hf 40%"}, {"frequency_cm-1": 221, "symmetry": "A′ (⊥ b)", "relative_intensity": 3, "raman_active": true, "kinetic_energy": "O 71%, Hf 23%"}, {"frequency_cm-1": 223, "symmetry": "A″ (∥ b)", "relative_intensity": 2, "raman_active": true, "kinetic_energy": "O 84%", "motion": "turns PO₄ groups"}, {"frequency_cm-1": 224, "symmetry": "A″ (∥ b)", "relative_intensity": 0, "raman_active": true, "kinetic_energy": "Hf 52%, O 46%"}, {"frequency_cm-1": 240, "symmetry": "A″ (∥ b)", "relative_intensity": 6, "raman_active": true, "kinetic_energy": "O 79%", "motion": "shifts SO₄ groups"}, {"frequency_cm-1": 242, "symmetry": "A′ (⊥ b)", "relative_intensity": 1, "raman_active": true, "kinetic_energy": "O 82%"}, {"frequency_cm-1": 273, "symmetry": "A″ (∥ b)", "relative_intensity": 5, "raman_active": true, "kinetic_energy": "O 82%", "motion": "shifts SO₄ groups"}, {"frequency_cm-1": 275, "symmetry": "A′ (⊥ b)", "relative_intensity": 19, "raman_active": true, "kinetic_energy": "O 79%"}, {"frequency_cm-1": 280, "symmetry": "A′ (⊥ b)", "relative_intensity": 7, "raman_active": true, "kinetic_energy": "O 82%"}, {"frequency_cm-1": 297, "symmetry": "A″ (∥ b)", "relative_intensity": 18, "raman_active": true, "kinetic_energy": "O 79%"}, {"frequency_cm-1": 297, "symmetry": "A′ (⊥ b)", "relative_intensity": 10, "raman_active": true, "kinetic_energy": "O 78%"}, {"frequency_cm-1": 303, "symmetry": "A″ (∥ b)", "relative_intensity": 0, "raman_active": true, "kinetic_energy": "O 84%", "motion": "shifts PO₄ groups"}, {"frequency_cm-1": 318, "symmetry": "A′ (⊥ b)", "relative_intensity": 7, "raman_active": true, "kinetic_energy": "O 84%"}, {"frequency_cm-1": 322, "symmetry": "A′ (⊥ b)", "relative_intensity": 16, "raman_active": true, "kinetic_energy": "O 85%"}, {"frequency_cm-1": 328, "symmetry": "A″ (∥ b)", "relative_intensity": 0, "raman_active": true, "kinetic_energy": "O 82%"}, {"frequency_cm-1": 362, "symmetry": "A″ (∥ b)", "relative_intensity": 0, "raman_active": true, "kinetic_energy": "O 85%", "motion": "shifts PO₄ groups"}, {"frequency_cm-1": 381, "symmetry": "A″ (∥ b)", "relative_intensity": 3, "raman_active": true, "kinetic_energy": "O 98%", "motion": "bends PO₄ groups"}, {"frequency_cm-1": 392, "symmetry": "A′ (⊥ b)", "relative_intensity": 2, "raman_active": true, "kinetic_energy": "O 99%", "motion": "bends PO₄ groups"}, {"frequency_cm-1": 406, "symmetry": "A″ (∥ b)", "relative_intensity": 0, "raman_active": true, "kinetic_energy": "O 98%", "motion": "bends PO₄ groups"}, {"frequency_cm-1": 407, "symmetry": "A′ (⊥ b)", "relative_intensity": 0, "raman_active": true, "kinetic_energy": "O 98%", "motion": "bends PO₄ groups"}, {"frequency_cm-1": 412, "symmetry": "A′ (⊥ b)", "relative_intensity": 0, "raman_active": true, "kinetic_energy": "O 98%", "motion": "bends PO₄ groups"}, {"frequency_cm-1": 420, "symmetry": "A″ (∥ b)", "relative_intensity": 0, "raman_active": true, "kinetic_energy": "O 97%", "motion": "bends PO₄ groups"}, {"frequency_cm-1": 423, "symmetry": "A′ (⊥ b)", "relative_intensity": 0, "raman_active": true, "kinetic_energy": "O 98%", "motion": "bends PO₄ groups"}, {"frequency_cm-1": 425, "symmetry": "A″ (∥ b)", "relative_intensity": 0, "raman_active": true, "kinetic_energy": "O 97%", "motion": "bends PO₄ groups"}, {"frequency_cm-1": 439, "symmetry": "A′ (⊥ b)", "relative_intensity": 0, "raman_active": true, "kinetic_energy": "O 99%", "motion": "bends SO₄ groups"}, {"frequency_cm-1": 439, "symmetry": "A″ (∥ b)", "relative_intensity": 0, "raman_active": true, "kinetic_energy": "O 98%", "motion": "bends SO₄ groups"}, {"frequency_cm-1": 447, "symmetry": "A′ (⊥ b)", "relative_intensity": 0, "raman_active": true, "kinetic_energy": "O 99%", "motion": "bends SO₄ groups"}, {"frequency_cm-1": 451, "symmetry": "A″ (∥ b)", "relative_intensity": 0, "raman_active": true, "kinetic_energy": "O 99%", "motion": "bends SO₄ groups"}, {"frequency_cm-1": 554, "symmetry": "A′ (⊥ b)", "relative_intensity": 0, "raman_active": true, "kinetic_energy": "O 51%, P 47%", "motion": "bends PO₄ groups"}, {"frequency_cm-1": 569, "symmetry": "A′ (⊥ b)", "relative_intensity": 0, "raman_active": true, "kinetic_energy": "O 53%, P 44%", "motion": "bends PO₄ groups"}, {"frequency_cm-1": 570, "symmetry": "A″ (∥ b)", "relative_intensity": 0, "raman_active": true, "kinetic_energy": "O 53%, P 43%", "motion": "bends PO₄ groups"}, {"frequency_cm-1": 572, "symmetry": "A″ (∥ b)", "relative_intensity": 0, "raman_active": true, "kinetic_energy": "O 55%, P 42%", "motion": "bends PO₄ groups"}, {"frequency_cm-1": 576, "symmetry": "A′ (⊥ b)", "relative_intensity": 0, "raman_active": true, "kinetic_energy": "O 57%, P 34%", "motion": "bends PO₄ groups"}, {"frequency_cm-1": 577, "symmetry": "A″ (∥ b)", "relative_intensity": 0, "raman_active": true, "kinetic_energy": "O 59%, P 37%", "motion": "bends PO₄ groups"}, {"frequency_cm-1": 585, "symmetry": "A′ (⊥ b)", "relative_intensity": 0, "raman_active": true, "kinetic_energy": "O 57%, P 35%", "motion": "bends PO₄ groups"}, {"frequency_cm-1": 588, "symmetry": "A″ (∥ b)", "relative_intensity": 0, "raman_active": true, "kinetic_energy": "O 53%, P 43%", "motion": "bends PO₄ groups"}, {"frequency_cm-1": 599, "symmetry": "A″ (∥ b)", "relative_intensity": 0, "raman_active": true, "kinetic_energy": "O 67%, S 27%", "motion": "bends SO₄ groups"}, {"frequency_cm-1": 601, "symmetry": "A′ (⊥ b)", "relative_intensity": 0, "raman_active": true, "kinetic_energy": "O 68%, S 22%", "motion": "bends SO₄ groups"}, {"frequency_cm-1": 610, "symmetry": "A″ (∥ b)", "relative_intensity": 0, "raman_active": true, "kinetic_energy": "O 66%, S 31%", "motion": "bends SO₄ groups"}, {"frequency_cm-1": 611, "symmetry": "A′ (⊥ b)", "relative_intensity": 0, "raman_active": true, "kinetic_energy": "O 68%, S 28%", "motion": "bends SO₄ groups"}, {"frequency_cm-1": 629, "symmetry": "A′ (⊥ b)", "relative_intensity": 6, "raman_active": true, "kinetic_energy": "O 60%, P 39%", "motion": "bends PO₄ groups"}, {"frequency_cm-1": 635, "symmetry": "A″ (∥ b)", "relative_intensity": 0, "raman_active": true, "kinetic_energy": "O 63%, P 34%", "motion": "bends PO₄ groups"}, {"frequency_cm-1": 645, "symmetry": "A′ (⊥ b)", "relative_intensity": 2, "raman_active": true, "kinetic_energy": "O 65%, P 30%", "motion": "bends PO₄ groups"}, {"frequency_cm-1": 647, "symmetry": "A″ (∥ b)", "relative_intensity": 0, "raman_active": true, "kinetic_energy": "O 67%, P 29%", "motion": "bends PO₄ groups"}, {"frequency_cm-1": 663, "symmetry": "A′ (⊥ b)", "relative_intensity": 2, "raman_active": true, "kinetic_energy": "O 70%, S 27%", "motion": "bends SO₄ groups"}, {"frequency_cm-1": 669, "symmetry": "A″ (∥ b)", "relative_intensity": 0, "raman_active": true, "kinetic_energy": "O 72%, S 26%", "motion": "bends SO₄ groups"}, {"frequency_cm-1": 1014, "symmetry": "A′ (⊥ b)", "relative_intensity": 74, "raman_active": true, "kinetic_energy": "O 66%, P 34%", "motion": "stretches P–O antisymmetrically"}, {"frequency_cm-1": 1024, "symmetry": "A″ (∥ b)", "relative_intensity": 0, "raman_active": true, "kinetic_energy": "O 64%, P 36%", "motion": "stretches P–O antisymmetrically"}, {"frequency_cm-1": 1025, "symmetry": "A″ (∥ b)", "relative_intensity": 100, "raman_active": true, "kinetic_energy": "O 64%, P 35%", "motion": "stretches P–O antisymmetrically"}, {"frequency_cm-1": 1025, "symmetry": "A′ (⊥ b)", "relative_intensity": 81, "raman_active": true, "kinetic_energy": "O 62%, P 38%", "motion": "stretches P–O antisymmetrically"}, {"frequency_cm-1": 1027, "symmetry": "A′ (⊥ b)", "relative_intensity": 64, "raman_active": true, "kinetic_energy": "O 62%, P 38%", "motion": "stretches P–O antisymmetrically"}, {"frequency_cm-1": 1032, "symmetry": "A′ (⊥ b)", "relative_intensity": 24, "raman_active": true, "kinetic_energy": "O 64%, P 36%", "motion": "stretches P–O antisymmetrically"}, {"frequency_cm-1": 1034, "symmetry": "A″ (∥ b)", "relative_intensity": 29, "raman_active": true, "kinetic_energy": "O 62%, P 38%", "motion": "stretches P–O antisymmetrically"}, {"frequency_cm-1": 1037, "symmetry": "A″ (∥ b)", "relative_intensity": 10, "raman_active": true, "kinetic_energy": "O 65%, P 35%", "motion": "stretches P–O antisymmetrically"}, {"frequency_cm-1": 1055, "symmetry": "A′ (⊥ b)", "relative_intensity": 23, "raman_active": true, "kinetic_energy": "O 63%, P 37%", "motion": "stretches P–O antisymmetrically"}, {"frequency_cm-1": 1077, "symmetry": "A″ (∥ b)", "relative_intensity": 0, "raman_active": true, "kinetic_energy": "O 80%", "motion": "stretches P–O"}, {"frequency_cm-1": 1079, "symmetry": "A″ (∥ b)", "relative_intensity": 0, "raman_active": true, "kinetic_energy": "O 81%", "motion": "stretches P–O"}, {"frequency_cm-1": 1081, "symmetry": "A′ (⊥ b)", "relative_intensity": 9, "raman_active": true, "kinetic_energy": "O 91%", "motion": "stretches P–O"}, {"frequency_cm-1": 1089, "symmetry": "A″ (∥ b)", "relative_intensity": 0, "raman_active": true, "kinetic_energy": "O 99%", "motion": "stretches P–O symmetrically"}, {"frequency_cm-1": 1090, "symmetry": "A′ (⊥ b)", "relative_intensity": 46, "raman_active": true, "kinetic_energy": "O 69%, S 22%", "motion": "stretches Hf–O"}, {"frequency_cm-1": 1093, "symmetry": "A′ (⊥ b)", "relative_intensity": 2, "raman_active": true, "kinetic_energy": "O 95%", "motion": "stretches Hf–O"}, {"frequency_cm-1": 1098, "symmetry": "A″ (∥ b)", "relative_intensity": 15, "raman_active": true, "kinetic_energy": "O 90%", "motion": "stretches S–O"}, {"frequency_cm-1": 1101, "symmetry": "A″ (∥ b)", "relative_intensity": 37, "raman_active": true, "kinetic_energy": "O 69%, S 16%, P 15%", "motion": "stretches Hf–O"}, {"frequency_cm-1": 1114, "symmetry": "A′ (⊥ b)", "relative_intensity": 18, "raman_active": true, "kinetic_energy": "O 70%, S 26%", "motion": "stretches S–O"}, {"frequency_cm-1": 1117, "symmetry": "A′ (⊥ b)", "relative_intensity": 2, "raman_active": true, "kinetic_energy": "O 93%", "motion": "stretches P–O"}, {"frequency_cm-1": 1147, "symmetry": "A″ (∥ b)", "relative_intensity": 10, "raman_active": true, "kinetic_energy": "O 60%, S 38%", "motion": "stretches S–O antisymmetrically"}, {"frequency_cm-1": 1148, "symmetry": "A′ (⊥ b)", "relative_intensity": 32, "raman_active": true, "kinetic_energy": "O 58%, S 41%", "motion": "stretches S–O antisymmetrically"}, {"frequency_cm-1": 1246, "symmetry": "A′ (⊥ b)", "relative_intensity": 12, "raman_active": true, "kinetic_energy": "O 67%, S 20%", "motion": "stretches Hf–O"}, {"frequency_cm-1": 1261, "symmetry": "A″ (∥ b)", "relative_intensity": 0, "raman_active": true, "kinetic_energy": "O 65%, P 19%, S 16%", "motion": "stretches P–O antisymmetrically"}, {"frequency_cm-1": 1270, "symmetry": "A″ (∥ b)", "relative_intensity": 2, "raman_active": true, "kinetic_energy": "O 64%, S 22%", "motion": "stretches S–O antisymmetrically"}]}, "structure": {"cell": {"a": 15.363, "b": 8.843, "c": 9.178, "beta": 124.27}, "sites": [["Hf", "4a", 0, 0.2397, 0], ["Hf", "4a", 0.2163, 0.2516, 0.6455], ["P", "4a", 0.1081, 0.0335, 0.8229], ["P", "4a", 0.2479, 0.3921, 0.3245], ["S", "4a", 0.4642, 0.1054, 0.8215], ["O", "4a", 0.0383, 0.1346, 0.8528], ["O", "4a", 0.0341, 0.0641, 0.1603], ["O", "4a", 0.0578, 0.3263, 0.4772], ["O", "4a", 0.1481, 0.3238, 0.1642], ["O", "4a", 0.1771, 0.0674, 0.483], ["O", "4a", 0.1761, 0.1324, 0.7888], ["O", "4a", 0.2485, 0.3671, 0.49], ["O", "4a", 0.2497, 0.4378, 0.7953], ["O", "4a", 0.3451, 0.3168, 0.3492], ["O", "4a", 0.3718, 0.1765, 0.804], ["O", "4a", 0.4614, 0.0576, 0.3474], ["O", "4a", 0.4623, 0.1299, 0.6622]], "relaxed_in": "r²SCAN", "starting_structure": "a calculated one from the Materials Project"}, "ground_state": {"method": "r²SCAN", "program": "dft", "energy_above_hull_meV_per_atom": 0, "magnetic_order": "none"}, "notes_on_the_results": {"notes": ["The second strongest line, at 1025 cm⁻¹, is 81% as strong as the strongest, so a small error could make them change places.", "The Born charges, as means over directions and each element's atoms, are 5.48 for Hf, 4.38 for P, 4.33 for S and −2.00 for O. A line's dipole needn't follow from the mean Born charges, since their principal values run from 3.37 to 5.01 for P and from −4.37 to −0.83 for O."]}, "run_times": {"this_property": ["r²SCAN DFPT Γ-point phonons, permittivity and Born charges with their ground state (34 atoms, 3×3×3 k-mesh, further k-points of its own for the field's response): 3.8 min on 16 vCPUs (Intel Xeon)."]}}